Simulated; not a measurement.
{"formula": "Ba4Ag2Zn", "space_group": "I4/mmm", "property": "orbital make-up of the electronic states", "method": {"name": "r²SCAN, with Löwdin's projections of the states", "program": "our DFT code", "known_error": "In our tests on 61 crystals, our DFT code and VASP agreed within 0.05 eV on a centre and 1 point on a share nine times in ten, but another choice of orbitals often changes a share by 10 to 60% of itself, and typically moves a centre by 0.1 eV, or by 0.3 for an early metal's d and 0.7 for a metal's p."}, "notes": ["Our DFT code projects the states on free atoms' orbitals, made orthogonal by Löwdin's method, and our own script averages over energy, so counts and shares are approximate.", "A shell's centre is the mean energy of the middle 80% of its filled states, over all its element's atoms, and its marks are the means around their 10% and 90% points. Its count includes its share of the bonds, so a formally empty shell has one too.", "In our tests against measurement (in arXiv:1505.05245 and arXiv:2007.11150), r²SCAN put the d states of Zn and Cd 1.6 to 3.2 eV too high.", "Energies are from the Fermi level, and states are counted down to −12 eV, or −17 for Ba 5p and Zn 3d. A shell may have gaps between its marks, so its centre is a mean and needn't be a level. Weight in a distant band can pull a mark far out, and the centre too.", "Densities of states are of both spins, and are converged to about 5%, except beside narrow peaks and in dips. Those at the Fermi level are averaged over about 0.1 eV, so beside a steep edge they take in its tail.", "The rest of the states lies in shells that aren't named, such as most elements' outer s, or in no orbital, as between the atoms. Most metals' empty p shells aren't projected on, so their neighbours' counts and shares take in part of that weight.", "The empty d shell of Ba is projected on for the shares, and not for the counts.", "The d shell of Ba is wide enough to take in part of the neighbours' states, so its weight at the Fermi level can be too high.", "These states are calculated without spin–orbit coupling, which would split Ba 5p."], "values": {"filled_shells": {"Ba 5p": {"electrons_per_atom": 6.0, "centre_eV": -14.46, "lower_mark_eV": -14.7, "upper_mark_eV": -14.2}, "Ag 4d": {"electrons_per_atom": 9.9, "centre_eV": -4.87, "lower_mark_eV": -5.0, "upper_mark_eV": -4.8}, "Zn 3d": {"electrons_per_atom": 10.0, "centre_eV": -7.2, "lower_mark_eV": -7.2, "upper_mark_eV": -7.2}}, "states_at_the_fermi_level_per_eV_per_atom": 1.05, "mean_states_per_eV_per_atom_in_ranges_from_the_fermi_level": {"−1.5 to 0 eV": 0.57, "−0.3 to 0 eV": 0.95, "0 to 0.3 eV": 1.01, "0 to 1.5 eV": 1.07}, "shares_at_the_fermi_level_percent": {"Ba 5d": 70, "Ag 4d": 1, "the rest": 29}, "states_at_the_fermi_level_per_eV_per_atom_of_its_element": {"Ba 5d": 1.29, "Ag 4d": 0.037, "Zn 3d": 0.007}}, "structure": {"cell": {"a": 8.135, "c": 8.172}, "sites": [["Ba", "8f", 0.25, 0.25, 0.25], ["Ag", "4c", 0, 0.5, 0], ["Zn", "2a", 0, 0, 0]], "relaxed_in": "r²SCAN", "starting_structure": "a calculated one from the Alexandria database"}, "ground_state": {"method": "r²SCAN", "program": "our DFT code", "energy_above_hull_meV_per_atom": 63, "magnetic_order": "none"}, "notes_on_the_results": {"notes": ["Within 1.5 eV of the Fermi level the density of states, per eV and atom and averaged over about 0.1 eV, is highest (1.33) at +1.25 eV. Within 1.5 eV of the Fermi level it is lowest (0.021) at the lower end of that range."]}, "run_times": {"this_property": ["Our DFT code, r²SCAN single point with density of states, 4 runs (7 atoms, 12×12×12 k-mesh for the density of states, spin-polarised): from 30 s (6×6×6 k-mesh) to 95 s (10×10×10 k-mesh) on 16 vCPUs (AMD EPYC), summing to 4.2 min.", "Of these, the runs added for the analysis of the shells (methods run: r²SCAN) used 39 vCPU-minutes.", "Of these, the runs added for the analysis of the Fermi level (methods run: r²SCAN) used 28 vCPU-minutes.", "A calculation may also rest on runs that weren't added for it."]}}